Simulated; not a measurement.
{"formula": "La3Co4Ga4", "space_group": "I-43m", "property": "plasma frequency and Fermi velocity", "method": {"name": "r²SCAN", "program": "The DFT code and BoltzTraP2 26.3.1", "known_error": "In our tests on 28 metals, its plasma frequencies missed the measured ones by 13% in the median and were mostly too high, most of all in the magnets Fe and FeSn, at 1.7 and 2.6 times the measured."}, "notes": ["BoltzTraP2 interpolated the bands from 605 irreducible k-points. The sums over the Fermi surface are at 300 K, without spin–orbit coupling, averaged over magnetic domains. The plasma frequency is Drude's, unscreened. All electrons are taken to have one mean free path λ, which isn't calculated. Correlations that make electrons heavier are left out.", "These are the figures of the magnetic order that is given, and can change much with that order.", "The remaining notes are on the crystal's structure and ground state.", "r²SCAN puts the magnetic metals Cr, Fe and Co too low in energy beside many of their compounds, so one that has been made can seem unstable, most of all where that element is among its competing phases.", "r²SCAN can give a metal moments that are too large, or that the real one lacks, and can choose the wrong order."], "caution": "The crystal's structure or ground state is in some doubt; see the notes after the results.", "values": {"plasma_frequency_eV": 1.33, "rms_fermi_velocity_1e5_m_per_s": 1.51, "resistivity_times_mean_free_path_1e-16_ohm_m2": 45.3}, "structure": {"cell": {"a": 7.493}, "sites": [["La", "6b", 0, 0.5, 0.5], ["Co", "8c", 0.118, 0.118, 0.118], ["Ga", "8c", 0.3015, 0.3015, 0.3015]], "relaxed_in": "r²SCAN", "starting_structure": "a calculated one from the Alexandria database"}, "ground_state": {"method": "r²SCAN", "program": "dft", "energy_above_hull_meV_per_atom": 81, "magnetic_order": "antiferromagnetic"}, "notes_on_the_results": {"notes": ["On their own k-mesh, these sums have 0.57 states per eV and atom at the Fermi level.", "The remaining notes are on the crystal's structure and ground state.", "In its magnetic order, a distortion strains the crystal by up to 1.5% and shifts atoms by up to 0.06 Å, which is averaged out in the structure that is given."]}, "run_times": {"this_property": ["r²SCAN single point with band energies, 8 runs (22 atoms, 256 k-points, spin-polarised): from 70 s (bands at 42 k-points) to 8.7 min (bands at 320 k-points) on 16 vCPUs, summing to 36 min.", "BoltzTraP2, band interpolation and Boltzmann transport, 4 runs (22 atoms, 22 bands): from 6 s (42 irreducible k-points) to 7 s (605 irreducible k-points) on 4 vCPUs, summing to 26 s.", "Together these used 9.6 vCPU-hours."]}}